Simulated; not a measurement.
{"formula": "Ir2Al3", "space_group": "P-3m1", "property": "Mössbauer parameters", "of": {"nucleus": "193Ir"}, "method": {"name": "r²SCAN", "program": "dft", "known_error": "These runs use's own PAW data, which differ from the ground state's."}, "notes": ["Spin–orbit coupling is left out, which can move the gradients at and beside Ir. In our tests it moved some heavy elements' by next to nothing, and Bi's in Bi₂Se₃ by over half."], "values": {"sites": {"Ir": {"isomer_shift_mm_per_s": 0.5, "quadrupole_splitting_mm_per_s": -0.3, "Vzz_1e21_V_per_m2": -1.91, "asymmetry": 0, "Vzz_axis": "along c (towards a neighbouring Al)"}}}, "structure": {"cell": {"a": 4.18, "c": 5.119}, "sites": [["Ir", "2d", "1/3", "2/3", 0.1561], ["Al", "1a", 0, 0, 0], ["Al", "2d", "1/3", "2/3", 0.6416]], "relaxed_in": "r²SCAN", "starting_structure": "a calculated one from the Alexandria database"}, "ground_state": {"method": "r²SCAN", "program": "dft", "energy_above_hull_meV_per_atom": 93, "magnetic_order": "none"}, "notes_on_the_results": {"notes": ["The parameters are for atoms at rest. Velocities are for the γ ray of 73 keV. The splitting has the sign of eQVzz, for the ground level's tabulated quadrupole moment Q of +751 mb (Stone, IAEA, INDC(NDS)-0833, 2021).", "At Ir, a coarser mesh of k-points changes the quadrupole splitting by 0.02 mm/s.", "By Löwdin's projections in the DFT code, Ir's d orbitals hold 8.24 electrons, and dxy + dx²−y² − (dxz + dyz)/2 − dz² is +0.04, with z along the axis of Vzz. These counts move charge from anions to cations, so they compare only between sites with like neighbours, and to about 0.03 electron. A positive imbalance makes Vzz more positive, but uneven p orbitals, which aren't counted, often outweigh it.", "The isomer shift is against Ir metal, from the density at the nucleus by a straight line that is fitted to the measured shifts of 7 sites. So few sites make the known error itself unsure, and five of them are complex ions, which we calculated in salts of our own choice."]}, "run_times": {"this_property": ["r²SCAN single point with electric field gradients (5 atoms, 6,174 k-points): 1.9 min on 4 vCPUs (Intel Xeon).", "r²SCAN single point with electric field gradients on a coarser k-mesh as a check (5 atoms, 2,250 k-points): 14 s on 4 vCPUs (Intel Xeon).", "r²SCAN single point (5 atoms, 1,152 k-points): 8 s on 4 vCPUs (AMD EPYC).", "Together these used 9.1 vCPU-minutes."]}}